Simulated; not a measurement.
{"material": "amorphous Hf₈₆Mg₁₄ oxide", "family": "amorphous high-κ oxides", "design": {"base": "Hf", "second": "Mg", "second_percent": 14, "third": null, "third_percent": 0, "fourth": null, "fourth_percent": 0, "nitrogen": 0}, "nominal_atomic_percent": {"Hf": 30.07, "Mg": 4.9, "O": 65.03}, "method": "One cell of this glass, which learned potentials quenched from the melt and DFT then relaxed. One cell's values scatter about the glass's. Springs kept the hot anions from pairing. So fast a quench leaves more disorder than a real glass has, and the composition may really crystallise or unmix. VASP then calculated the cells in r²SCAN+rVV10 at one k-point, without spin. A cell counts as relaxed if no force is over 0.15 eV/Å. A learned potential proposes how the ions follow a strain or a field, and directions in which it slides are pinned. That can leave one cell's modulus a fifth too high. The moduli are Voigt's averages, an upper bound. Neighbours are counted within 1.32 times the cation's usual distance to its three nearest anions, and their means are over the cations. The mean bond length averages each kind of bond's median. The formation energy is from the elements' crystals and molecules, whose runs had their own cutoff and k-meshes, with no correction. The electrons' responses are plain r²SCAN's. The spectrum is of independent electrons on a finer mesh, with the empty bands raised by HSE06's shift. Tauc's line is fitted where α is 30,000 to 200,000 per cm, and no gap is given where it ends well below the cells' lowest transitions. The index is at 633 nm, from ε∞ in a finite field, with that spectrum's dispersion.", "check_against_measurements": {"summary": "Against measurements on dense films and bulk glasses of oxides and oxynitrides, this method's mean error, and its root-mean-square error in a change, were: density 1% low and 5% (45 cases); Young's modulus 18% low and 21% (29 cases); index 1% high and 3% (34 cases); dielectric constant κ 3% low and 37% (76 cases); Tauc gap 13% low and 23% (31 cases, and 1 with no value). Over amorphous materials of all sorts, they were 1% high and 2% for 50 bond lengths, and 1% high and 13% for 53 coordination numbers. No formation energy or thermal conductivity was compared.", "properties": {"density": {"bar": "met", "least_change_taken_as_resolved": "12%"}, "Young's modulus": {"bar": "missed, with an error in a change of 21% (23% among films), against a bar of 11% and 64% for predicting no change", "least_change_taken_as_resolved": "26%"}, "refractive index": {"bar": "missed, with an error in a change of 4.1% among films, against a bar of 3.5% and 19% for predicting no change", "least_change_taken_as_resolved": "7%"}, "dielectric constant κ": {"bar": "missed, with an error in a change of 37% (45% among films), against a bar of 15% and 90% for predicting no change", "least_change_taken_as_resolved": "57%"}, "Tauc gap": {"bar": "missed, with an error in a change of 23%, against a bar of 9% and 39% for predicting no change", "least_change_taken_as_resolved": "26%"}, "mean bond length": {"bar": "missed, with an error in a change of 2.7% among films, against a bar of 2% and 22% for predicting no change", "least_change_taken_as_resolved": "4%"}, "mean coordination number": {"bar": "missed, with an error in a change of 13% (15% among films), against a bar of 10% and 69% for predicting no change", "least_change_taken_as_resolved": "17%"}}}, "atoms_in_the_cell": {"Hf": 30, "Mg": 5, "O": 65}, "density_g_per_cm3": 8.786, "youngs_modulus_gpa": 115.282, "mean_coordination": 6.057, "mean_bond_length_angstrom": 2.081, "formation_energy_ev_per_atom": -3.656, "bulk_modulus_gpa": 102.315, "shear_modulus_gpa": 43.927, "failures": [], "structure_from_the_learned_potential": {"cubic_cell_side_angstrom": 10.735, "positions_angstrom": {"Hf": [[9.843, 1.295, 10.27], [4.749, 6.953, 9.899], [1.783, 6.229, 1.484], [1.822, 6.964, 7.568], [2.948, 0.105, 3.974], [9.484, 4.681, 10.143], [9.009, 4.65, 6.962], [1.966, 7.823, 4.406], [8.575, 0.996, 6.965], [4.5, 1.151, 6.724], [4.311, 4.274, 0.809], [1.151, 3.741, 6.867], [9.695, 8.383, 6.747], [6.591, 4.964, 4.101], [3.72, 3.251, 3.862], [10.248, 7.988, 10.456], [7.58, 6.655, 0.976], [10.042, 10.488, 4.114], [9.911, 5.82, 4.051], [5.169, 7.758, 5.533], [0.904, 2.771, 2.032], [7.373, 2.737, 1.36], [6.628, 0.443, 4.143], [7.97, 9.964, 1.08], [6.448, 9.813, 8.577], [2.238, 1.586, 9.851], [4.35, 4.788, 6.777], [6.748, 3.023, 8.763], [4.759, 8.354, 2.497], [2.663, 9.308, 10.129]], "Mg": [[9.297, 2.838, 4.254], [7.81, 8.208, 3.55], [1.06, 0.496, 7.22], [5.053, 0.416, 0.937], [6.921, 6.627, 7.963]], "O": [[4.173, 10.258, 2.469], [8.675, 1.174, 1.201], [8.425, 4.761, 5.039], [10.613, 1.479, 3.285], [1.383, 8.26, 0.518], [10.256, 2.932, 6.056], [6.657, 8.386, 1.789], [6.461, 10.34, 10.581], [2.449, 4.397, 2.372], [8.102, 4.693, 0.964], [8.756, 6.663, 10.049], [8.092, 6.294, 3.052], [3.084, 7.239, 2.69], [3.147, 7.86, 8.771], [8.645, 6.727, 7.018], [6.027, 5.926, 6.085], [9.439, 8.223, 4.73], [4.892, 2.931, 7.676], [6.334, 1.11, 2.208], [2.731, 3.771, 5.53], [3.184, 5.81, 0.084], [0.89, 1.067, 0.529], [8.462, 1.08, 4.868], [4.618, 1.374, 4.484], [0.159, 5.98, 0.347], [6.338, 0.555, 6.183], [8.295, 9.65, 7.522], [5.898, 8.333, 7.216], [1.963, 2.234, 7.936], [7.778, 4.818, 8.641], [2.681, 0.499, 5.956], [8.307, 10.095, 3.12], [3.689, 8.916, 4.56], [5.133, 5.549, 8.5], [2.9, 2.991, 0.285], [1.578, 10.457, 8.952], [1.236, 9.668, 3.772], [7.816, 2.941, 7.004], [2.505, 1.839, 3.009], [5.559, 6.757, 3.721], [3.319, 6.745, 5.932], [3.539, 0.331, 10.572], [2.469, 5.099, 7.784], [6.507, 7.869, 9.601], [0.184, 5.563, 5.889], [5.139, 4.033, 2.605], [6.2, 9.19, 4.333], [10.075, 1.257, 8.303], [10.511, 4.449, 8.343], [9.438, 9.955, 10.337], [10.491, 4.137, 3.145], [1.074, 8.204, 6.171], [9.061, 8.172, 1.371], [0.688, 6.815, 3.19], [8.39, 2.805, 10.064], [10.301, 10.49, 6.107], [5.673, 5.926, 0.663], [5.773, 3.034, 10.73], [4.217, 8.454, 0.48], [5.219, 3.845, 5.127], [7.208, 1.053, 8.566], [10.663, 3.252, 0.306], [7.572, 3.276, 3.257], [4.62, 10.585, 8.166], [0.148, 7.742, 8.484]]}}, "structure_relaxed_by_dft": {"cubic_cell_side_angstrom": 10.719, "positions_angstrom": {"Hf": [[9.799, 1.301, 10.265], [4.736, 6.946, 9.875], [1.766, 6.234, 1.477], [1.811, 6.942, 7.555], [2.957, 0.102, 3.958], [9.465, 4.681, 10.131], [8.998, 4.648, 6.954], [1.966, 7.814, 4.395], [8.592, 1.011, 6.961], [4.472, 1.159, 6.715], [4.277, 4.268, 0.805], [1.155, 3.72, 6.86], [9.695, 8.376, 6.742], [6.593, 4.955, 4.09], [3.719, 3.255, 3.844], [10.221, 7.992, 10.446], [7.554, 6.66, 0.953], [10.036, 10.461, 4.113], [9.894, 5.804, 4.041], [5.166, 7.737, 5.523], [0.918, 2.754, 2.014], [7.331, 2.744, 1.362], [6.623, 0.44, 4.155], [7.94, 9.966, 1.088], [6.445, 9.817, 8.553], [2.205, 1.574, 9.825], [4.338, 4.788, 6.763], [6.733, 3.028, 8.748], [4.751, 8.326, 2.491], [2.662, 9.291, 10.116]], "Mg": [[9.305, 2.817, 4.232], [7.821, 8.203, 3.537], [1.076, 0.481, 7.205], [5.036, 0.413, 0.93], [6.909, 6.622, 7.942]], "O": [[4.184, 10.237, 2.463], [8.647, 1.191, 1.215], [8.42, 4.742, 5.028], [10.609, 1.465, 3.27], [1.375, 8.24, 0.524], [10.242, 2.906, 6.045], [6.65, 8.384, 1.8], [6.441, 10.331, 10.557], [2.482, 4.403, 2.367], [8.06, 4.7, 0.958], [8.745, 6.667, 10.026], [8.081, 6.285, 3.049], [3.068, 7.233, 2.681], [3.136, 7.841, 8.755], [8.636, 6.722, 6.994], [6.04, 5.916, 6.075], [9.446, 8.223, 4.713], [4.9, 2.937, 7.651], [6.324, 1.087, 2.207], [2.723, 3.754, 5.516], [3.164, 5.808, 0.073], [0.865, 1.055, 0.531], [8.457, 1.069, 4.871], [4.616, 1.374, 4.481], [0.134, 5.975, 0.357], [6.318, 0.552, 6.191], [8.293, 9.642, 7.505], [5.874, 8.321, 7.224], [2.009, 2.209, 7.892], [7.767, 4.822, 8.631], [2.681, 0.463, 5.943], [8.297, 10.086, 3.122], [3.696, 8.896, 4.544], [5.129, 5.532, 8.487], [2.846, 2.986, 0.296], [1.564, 10.425, 8.936], [1.243, 9.654, 3.764], [7.814, 2.94, 7.002], [2.512, 1.834, 3.001], [5.535, 6.728, 3.708], [3.32, 6.726, 5.936], [3.505, 0.34, 10.578], [2.464, 5.077, 7.775], [6.508, 7.85, 9.606], [0.187, 5.543, 5.889], [5.172, 3.982, 2.572], [6.209, 9.165, 4.349], [10.091, 1.288, 8.3], [10.5, 4.44, 8.338], [9.399, 9.947, 10.321], [10.493, 4.133, 3.126], [1.07, 8.188, 6.16], [9.041, 8.165, 1.377], [0.686, 6.801, 3.191], [8.357, 2.816, 10.063], [10.299, 10.478, 6.108], [5.637, 5.933, 0.679], [5.738, 3.03, 10.694], [4.213, 8.45, 0.475], [5.2, 3.862, 5.105], [7.226, 1.056, 8.566], [10.631, 3.238, 0.305], [7.573, 3.253, 3.264], [4.606, 10.597, 8.18], [0.141, 7.734, 8.47]]}}, "run_times": ["melt and quench on the learned potential PET-MAD-S 1.6 (with VASP's single points, to correct its pressure), 6 runs (100 atoms): 4,828 to 10,140 s each on 4 vCPUs (AMD EPYC).", "r²SCAN+rVV10 relaxation in VASP, 6 runs (100 atoms): 298 to 549 s each on 16 vCPUs (AMD EPYC, Intel Xeon).", "r²SCAN response to a field in VASP, 4 runs (100 atoms): 741 to 1,797 s each on 16 vCPUs (AMD EPYC, Intel Xeon).", "r²SCAN+rVV10 force constants in VASP, 4 runs (100 atoms): 545 to 769 s each on 16 vCPUs (AMD EPYC, Intel Xeon).", "r²SCAN+rVV10 elastic constants in VASP, 6 runs (100 atoms): 871 to 1,146 s each on 16 vCPUs (AMD EPYC, Intel Xeon).", "HSE06 levels in VASP, 4 runs (100 atoms): 164 to 418 s each on 16 vCPUs (AMD EPYC, Intel Xeon).", "r²SCAN optical spectrum in VASP, 4 runs (100 atoms): 680 to 779 s each on 16 vCPUs (AMD EPYC)."]}